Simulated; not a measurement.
{"formula": "CeNiSb2", "space_group": "P2_1/m", "property": "electric field gradients and quadrupole couplings", "method": {"name": "r²SCAN", "program": "our DFT code", "known_error": "In our tests on 74 crystals, none a known magnet or with a U, 83 quadrupole couplings lay typically 10% from the measured ones, but small ones can be far off, and in four salts with nearly degenerate d orbitals Fe's Mössbauer splittings were mostly 1.6 to 3 times too large."}, "notes": ["The gradients are for atoms at rest. Vzz is the tensor's principal value of largest size. A coupling is the size of eQVzz/h, for the isotope's tabulated quadrupole moment Q (Stone, IAEA, INDC(NDS)-0833, 2021). A site's number counts its element's sites in the structure's order.", "Spin–orbit coupling is left out, which can move the gradients at and beside Ce and Sb. In our tests it moved some heavy elements' by next to nothing, and Bi's in Bi₂Se₃ by over half.", "The gradient at Ni is less sure than the known error says. In our repeats of gradients over 0.3 × 10²¹ V/m² that passed our other checks, our DFT code's and VASP's sizes differed by over a quarter at 17 of 48 sites of Ni and 12 of 44 of Ir, against 4% of all others.", "The gradients are those of the magnetic state, whose order, uneven filling of the orbitals or slight distortion can give a site a gradient or an asymmetry that the structure's symmetry forbids. Where it makes a site's atoms differ, the largest is given. An NQR line leaves out the hyperfine field of that order, which would split it.", "The remaining notes are on the crystal's structure and ground state.", "r²SCAN leaves the 4f electron of trivalent Ce at the Fermi level, which can make an insulator a metal. A partly filled 4f shell has several states in r²SCAN, and a calculation can end in one that is up to 0.1 eV per atom above the lowest.", "r²SCAN can give a metal moments that are too large, or that the real one lacks, and can choose the wrong order."], "caution": "Some of these results are doubtful; see the notes after them.", "values": {"sites": {"Ce": {"Vzz_1e21_V_per_m2": null}, "Ni": {"Vzz_1e21_V_per_m2": 1.14, "asymmetry": 0.37, "isotope": "61Ni", "quadrupole_coupling_size_MHz": 4.46, "highest_NQR_line_MHz": 2.28}, "Sb1": {"Vzz_1e21_V_per_m2": 6.74, "asymmetry": 0.33, "Vzz_axis": "at 77° to its shortest bond (to Ni)", "isotope": "121Sb", "quadrupole_coupling_size_MHz": 88.5, "highest_NQR_line_MHz": 26.0}, "Sb2": {"Vzz_1e21_V_per_m2": -38.2, "asymmetry": 0.04, "Vzz_axis": "along c", "isotope": "121Sb", "quadrupole_coupling_size_MHz": 502, "highest_NQR_line_MHz": 150}}}, "structure": {"cell": {"a": 4.421, "b": 4.376, "c": 9.804, "beta": 91.01}, "sites": [["Ce", "2e", 0.2399, 0.25, 0.2392], ["Ni", "2e", 0.7934, 0.25, 0.0012], ["Sb", "2e", 0.2788, 0.25, 0.8708], ["Sb", "2e", 0.7507, 0.25, 0.4995]], "relaxed_in": "r²SCAN", "starting_structure": "a calculated one from the Materials Project"}, "ground_state": {"method": "r²SCAN", "program": "our DFT code", "energy_above_hull_meV_per_atom": 25, "magnetic_order": "ferrimagnetic"}, "notes_on_the_results": {"notes": ["In 10²¹ V/m², Vzz comes out as −2.51 (asymmetry 0.90) at Ce. That isn't given as a value, since the f shell may be partly filled, and this calculation can't be relied on for which of its orbitals are filled.", "By Löwdin's projections, Sb1's p orbital along the axis of Vzz holds 1.22 electrons, and the two across it 1.24 each on average; Sb2's p orbital along the axis of Vzz holds 1.38 electrons, and the two across it 1.00 each on average. These counts move charge from anions to cations, so they compare only between sites with like neighbours, and to about 0.03 electron. In our tests such counts followed large changes of a gradient, but not always those of about 10%.", "At Ni, a coarser mesh of k-points may change the gradient by up to a quarter, or by 0.04 × 10²¹ V/m² where it is small.", "Where the asymmetry is near 1, Vzz's sign and axis say little.", "The remaining notes are on the crystal's structure and ground state.", "The crystal's relaxation began in space group P4/nmm with 8 atoms in the primitive cell, and didn't keep that symmetry."]}, "run_times": {"this_property": ["Our DFT code, r²SCAN single point with electric field gradients, 2 runs (16 atoms, spin-polarised): 9.2 min (240 k-points) and 13 min (500 k-points) on 16 vCPUs (AMD EPYC).", "Our DFT code, r²SCAN single point (16 atoms, 240 k-points, spin-polarised): 8.2 min on 16 vCPUs (AMD EPYC).", "Together these used 8.1 vCPU-hours."]}}